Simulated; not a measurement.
{"formula": "Sc4RhPd2Zn", "space_group": "R-3m", "property": "plasma frequency and Fermi velocity", "method": {"name": "r²SCAN", "program": "The DFT code and BoltzTraP2 26.3.1", "known_error": "In our tests on 28 metals, its plasma frequencies missed the measured ones by 13% in the median and were mostly too high, most of all in the magnets Fe and FeSn, at 1.7 and 2.6 times the measured."}, "notes": ["BoltzTraP2 interpolated the bands from 1030 irreducible k-points. The sums over the Fermi surface are at 300 K, without spin–orbit coupling. The plasma frequency is Drude's, unscreened. All electrons are taken to have one mean free path λ, which isn't calculated. Correlations that make electrons heavier are left out."], "structure": {"cell": {"a": 4.639, "c": 22.803}, "sites": [["Sc", "6c", 0, 0, 0.1219], ["Sc", "6c", 0, 0, 0.3725], ["Rh", "3a", 0, 0, 0], ["Pd", "6c", 0, 0, 0.2495], ["Zn", "3b", 0, 0, 0.5]], "relaxed_in": "r²SCAN", "starting_structure": "a calculated one from the Alexandria database"}, "values": {"plasma_frequency_eV": 4.88, "rms_fermi_velocity_1e5_m_per_s": 5.48, "resistivity_times_mean_free_path_1e-16_ohm_m2": 11.9, "lowest_plasma_frequency_eV": 4.82, "highest_plasma_frequency_eV": 4.99, "resistivity_times_mean_free_path_along_best_axis_1e-16_ohm_m2": 11.4, "resistivity_times_mean_free_path_along_worst_axis_1e-16_ohm_m2": 12.1}, "ground_state": {"method": "r²SCAN", "program": "dft", "energy_above_hull_meV_per_atom": 13, "magnetic_order": "none"}, "notes_on_the_results": {"notes": ["The plasma frequency is 4.82 eV in the ab plane and 4.99 along c, with a root mean square of 4.88. On their own k-mesh, these sums have 0.54 states per eV and atom at the Fermi level.", "The resistivity times λ is 12.1 × 10⁻¹⁶ Ω m² in the ab plane and 11.4 along c, with a harmonic mean of 11.9."]}, "run_times": {"this_property": ["r²SCAN single point with band energies, 2 runs (8 atoms, 392 k-points): 13 s (bands at 58 k-points) and 20 s (bands at 144 k-points) on 4 vCPUs (AMD EPYC).", "r²SCAN single point with band energies, 5 runs (8 atoms, 392 k-points): from 12 s (bands at 320 k-points) to 21 s (bands at 1,030 k-points) on 16 vCPUs (AMD EPYC), summing to 72 s.", "BoltzTraP2, band interpolation and Boltzmann transport, 4 runs (8 atoms, 5 bands): from 5 s (144 irreducible k-points) to 9 s (1,030 irreducible k-points) on 4 vCPUs, summing to 28 s.", "Together these used 23 vCPU-minutes."]}}